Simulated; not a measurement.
{"formula": "SnS2", "space_group": "R-3m", "property": "lattice thermal conductivity", "of": {"temperature_K": 300}, "method": {"name": "harmonic phonons by finite displacements in r²SCAN+rVV10", "program": "Our DFT code for the forces and phonopy 4.13 for the interpolation, with our own scripts for the force constants and sums", "known_error": "In our tests of r²SCAN, 11 of 136 crystals with a measured structure had an imaginary mode, and in 7 crystals whose lowest mode was at 20i to 73i cm⁻¹, VASP's lay within 9 cm⁻¹ of it."}, "notes": ["Wavevectors q are in the reciprocal axes of the conventional cell.", "The values leave out spin–orbit coupling.", "The remaining notes are on the crystal's structure and ground state.", "A crystal with this formula and space group has been made, but this one began from another, predicted structure, and needn't have the same arrangement of atoms.", "The gap in r²SCAN+rVV10 is typically 20 to 30% too narrow, by our tests."], "values": {"conductivity_W_per_m_K": null}, "structure": {"cell": {"a": 3.651, "c": 20.068}, "sites": [["Sn", "3a", 0, 0, 0], ["S", "6c", 0, 0, 0.4065]], "relaxed_in": "r²SCAN+rVV10", "starting_structure": "a calculated one from the Open Quantum Materials Database"}, "ground_state": {"method": "r²SCAN+rVV10", "program": "our DFT code", "energy_above_hull_meV_per_atom": 26, "magnetic_order": "none"}, "notes_on_the_results": {"notes": ["No conductivity was calculated, since the Boltzmann equation needs every phonon to be real.", "There are imaginary modes at 1 of the 8 wavevectors that were calculated. The lowest calculated mode is 16i cm⁻¹ at q = (0, 0, 3/2). It has 64% of its kinetic energy on Sn and 36% on S, and moves the atoms mostly perpendicular to c. So the crystal would probably distort at 0 K, unless zero-point motion prevents it. Heat can make such a structure stable, which harmonic phonons can't show.", "The remaining notes are on the crystal's structure and ground state.", "The crystal lies 26 meV per atom above another structure of this formula, a measured one (COD 7038079) in space group P-3m1."]}, "run_times": {"this_property": ["Our DFT code, r²SCAN+rVV10 single point, 5 runs (3 atoms, 512 k-points): 6 to 13 s each on 4 vCPUs (AMD EPYC), summing to 54 s.", "Our DFT code, r²SCAN+rVV10 single point, 22 runs: from 4 s (6 atoms, 256 k-points) to 18 s (12 atoms, 128 k-points) on 16 vCPUs (AMD EPYC), summing to 3.8 min.", "Our DFT code, r²SCAN DFPT permittivity and Born charges with their ground state (3 atoms, 242 k-points, 512-point k-mesh for the density and further k-points of its own for the field's response): 20 s on 4 vCPUs (AMD EPYC).", "phonopy, phonon spectrum and thermal properties from given force constants (3 atoms): 2 s on 4 vCPUs (AMD EPYC).", "phonopy, phonon density of states from given force constants (3 atoms): 2 s on 4 vCPUs (AMD EPYC).", "Together these used 65 vCPU-minutes."]}}